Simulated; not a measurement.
{"formula": "KF", "space_group": "Pm-3m", "property": "relaxed structure and formation energy", "method": {"name": "r²SCAN", "program": "dft", "known_error": "On oxides and halides in our tests, it missed measured formation enthalpies by 0.07 eV per atom and volumes by 1% on average. Its competing phases and elements may have used any of our builds. Put on one zero, their energies agreed within 0.13 meV per atom in nine of ten, but about one magnetic run in fifty ended in another state."}, "notes": ["A learned potential took the relaxation's first steps, and DFT finished it. No distortion of lower symmetry was looked for, except any that an order of spins or orbitals brings, so the crystal may be unstable against one.", "The hull is built from a list of measured and predicted phases of these elements, in the same method. Most of those were relaxed by a learned potential and then loosely by DFT, which in a few left the potential's cell as it was.", "The formation energy is relative to bcc K and F₂ molecules.", "A real form can lie above another if it is made at high pressure or temperature. DFT can also misrank two forms, as r²SCAN puts rutile above anatase, and hcp Co above bcc.", "The gap of a halide in r²SCAN is typically 25 to 35% too narrow, by our tests."], "structure": {"cell": {"a": 3.179}, "sites": [["K", "1a", 0, 0, 0], ["F", "1b", 0.5, 0.5, 0.5]], "relaxed_in": "r²SCAN", "before_relaxation": {"source": "a calculated one from the Materials Project", "space_group": "Pm-3m", "cell": {"a": 3.259}, "sites": [["K", "1a", 0, 0, 0], ["F", "1b", 0.5, 0.5, 0.5]]}}, "values": {"formation_energy_eV_per_atom": -2.872, "energy_above_hull_meV_per_atom": 57, "cohesive_energy_eV_per_atom": 3.74, "band_gap_eV": 7.72, "gap_is_direct": false, "least_direct_gap_eV": 7.75, "density_g_per_cm3": 3.0, "volume_Å3_per_atom": 16.07, "magnetic_order": "none", "dimensions_of_bonding": 3, "is_polar": false, "nearest_neighbours_Å": {"K–F": 2.75}, "neighbours": {"K": "8 F at 2.75 Å [KF₈ cube]", "F": "8 K at 2.75 Å"}, "shortest_distances_of_other_pairs_Å": {"K–K": 3.18}, "lowest_mixture_of_other_formulas": [{"formula": "K5F6", "space_group": "C2/m", "share_of_atoms": 0.917, "formation_energy_eV_per_atom": -2.596, "structure_is_from": "Alexandria"}, {"formula": "K", "share_of_atoms": 0.083}], "energy_above_that_mixture_meV_per_atom": -493}, "measured": ["Measured on KF (Fm-3m): band gap 10.5 eV.", "Measured on KF (Fm-3m): band gap 10.9 eV.", "Measured on KF (rock salt, Fm-3m): band gap 10.8 eV (mostly low-temperature values).", "Measured on KF (NaCl structure, Fm-3m): band gap 11.0 eV (approximate value).", "Measured on KF (Fm-3m): band gap 11.0 eV.", "Measured on KF (Fm-3m): cohesive energy 731 kJ/mol (heats of formation).", "Measured on KF (Fm-3m): cohesive energy 3.77 eV per atom.", "Measured on KF (cubic, Fm-3m): density 2.48 g/cm³ (298 K).", "Measured on KF (cubic, Fm-3m): density 2.481 g/cm³.", "Measured on KF (Fm-3m): density 2.5 g/cm³ (specific gravity).", "Measured on KF (Fm-3m): formation enthalpy -567 kJ/mol (298.15 K, National Bureau of Standards evaluated thermochemical data).", "Measured on KF (Fm-3m): formation enthalpy -563 kJ/mol (standard enthalpy).", "Measured on KF (Fm-3m): formation enthalpy -134.5 kcal/mol (298 K).", "Measured on KF (Fm-3m): optical gap 9.8 eV (lowest absorption peak).", "Measured on KF (Fm-3m): volume 19.11 Å³/atom (diffraction)."], "notes_on_the_results": {"notes": ["The crystal lies 57 meV per atom above another structure of this formula, a measured one (COD 9008652) in space group Fm-3m. That structure has a formation energy of −2.929 eV per atom and 18.8 Å³ per atom, and is listed with 2 atoms in its primitive cell. On its own mesh of k-points, that structure's gap is 6.9 eV in r²SCAN.", "The relaxed crystal is itself among the listed phases, one from the Materials Project, and the Materials Project or the COD lists a sample in its space group.", "No moments survive from a start with parallel spins.", "The band gap is indirect, from M to Γ. The least direct gap lies at Γ."]}, "run_times": {"relaxation_and_ground_state": ["r²SCAN single point, 2 runs (2 atoms): 7 s (256 k-points, spin-polarised) and 7 s (1,372 k-points) on 4 vCPUs (Intel Xeon).", "r²SCAN relaxation (2 atoms, 256 k-points, 5 steps): 11 s on 4 vCPUs (Intel Xeon).", "r²SCAN single point with band energies, 3 runs (2 atoms, 256 k-points): from 6 s (bands at 78 k-points) to 8 s (bands at 7 k-points) on 4 vCPUs (Intel Xeon), summing to 20 s.", "Together these used 3.0 vCPU-minutes."]}}